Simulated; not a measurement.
{"formula": "Cs3Y2BiTe6", "space_group": "C2/m", "property": "orbital make-up of the electronic states", "method": {"name": "r²SCAN+rVV10, with Löwdin's projections of the states", "program": "our DFT code", "known_error": "In our tests on 61 crystals, our DFT code and VASP agreed within 0.05 eV on a centre and 1 point on a share nine times in ten, but another choice of orbitals often changes a share by 10 to 60% of itself, and typically moves a centre by 0.1 eV, or by 0.3 for an early metal's d and 0.7 for a metal's p."}, "notes": ["Our DFT code projects the states on free atoms' orbitals, made orthogonal by Löwdin's method, and our own script averages over energy, so counts and shares are approximate.", "A shell's centre is the mean energy of the middle 80% of its filled states, over all its element's atoms, and its marks are the means around their 10% and 90% points. Its count includes its share of the bonds, so a formally empty shell has one too.", "Energies are from the valence-band top, and states are counted down to −17 eV. A shell may have gaps between its marks, so its centre is a mean and needn't be a level. Weight in a distant band can pull a mark far out, and the centre too.", "The shares of the highest filled and the lowest empty state are means over any states that are degenerate with them. Those within 0.3 eV can differ, since a flatter band nearby can outweigh that state.", "The rest of the states lies in shells that aren't named, such as most elements' outer s, or in no orbital, as between the atoms. Most metals' empty p shells aren't projected on, so their neighbours' counts and shares take in part of that weight.", "The empty d shell of Cs isn't projected on, so the other atoms' shares take in part of that weight.", "The d shell of Y is wide enough to take in part of the neighbours' states, so its weight in the filled states can be too high.", "These states are calculated without spin–orbit coupling, which would split Bi 6p, Cs 5p and Te 5p.", "The remaining notes are on the crystal's structure and ground state.", "Without spin–orbit coupling, the gap in r²SCAN+rVV10 of a compound of Pb, Bi or Po can be far wider than the real one, as it is in PbTe and Bi₂Te₃.", "With spin–orbit coupling a gap in r²SCAN+rVV10 is usually too narrow, so it needn't be nearer the real one than the gap without."], "structure": {"cell": {"a": 7.867, "b": 13.625, "c": 9.219, "beta": 106.52}, "sites": [["Cs", "2a", 0, 0, 0], ["Cs", "4g", 0, 0.3348, 0], ["Y", "4h", 0, 0.1669, 0.5], ["Bi", "2d", 0, 0.5, 0.5], ["Te", "4i", 0.226, 0, 0.6917], ["Te", "8j", 0.233, 0.3311, 0.6923]], "relaxed_in": "r²SCAN+rVV10", "starting_structure": "a calculated one from the Alexandria database"}, "values": {"filled_shells": {"Cs 5p": {"electrons_per_atom": 6.0, "centre_eV": -8.49, "lower_mark_eV": -9.0, "upper_mark_eV": -8.3}, "Y 4d": {"electrons_per_atom": 1.8, "centre_eV": null, "lower_mark_eV": null, "upper_mark_eV": -0.7}, "Bi 6s": {"electrons_per_atom": 2.0, "centre_eV": -10.24, "lower_mark_eV": -11.7, "upper_mark_eV": -4.0}, "Bi 6p": {"electrons_per_atom": 2.4, "centre_eV": null, "lower_mark_eV": null, "upper_mark_eV": -1.6}, "Te 5s": {"electrons_per_atom": 1.8, "centre_eV": -9.88, "lower_mark_eV": -10.6, "upper_mark_eV": -8.3}, "Te 5p": {"electrons_per_atom": 4.8, "centre_eV": -1.33, "lower_mark_eV": -2.8, "upper_mark_eV": -0.3}}, "shares_within_0.3_eV_of_the_valence_band_top_percent": {"Te 5p": 91, "Y 4d": 3, "Bi 6s": 2, "Bi 6p": 1, "the rest": 3}, "shares_within_0.3_eV_of_the_conduction_band_bottom_percent": {"Y 4d": 57, "Bi 6p": 8, "Te 5p": 6, "Te 5s": 1, "the rest": 28}, "shares_of_the_highest_filled_state_percent": {"Te 5p": 91, "Bi 6s": 4, "Y 4d": 2, "Bi 6p": 1, "the rest": 2}, "shares_of_the_lowest_empty_state_percent": {"Y 4d": 56, "Te 5p": 5, "the rest": 39}}, "ground_state": {"method": "r²SCAN+rVV10", "program": "our DFT code", "energy_above_hull_meV_per_atom": 4, "magnetic_order": "none"}, "notes_on_the_results": {"notes": ["Part of Y 4d lies far down, among the s bands, which pull its lower mark down to −8.5 eV, and can pull its centre too, which comes out at −2.04 eV, so neither is given as a value.", "Part of Bi 6p lies far down, among the s bands, which pull its lower mark down to −8.3 eV, and can pull its centre too, which comes out at −3.11 eV, so neither is given as a value.", "The highest energy at which Cs 5p holds most of the states is −8.09 eV, and the next band begins 4.95 eV above that."]}, "run_times": {"this_property": ["Our DFT code, r²SCAN+rVV10 single point with density of states (12 atoms, 48 k-points, 567-point k-mesh for the density of states): 94 s on 16 vCPUs (Intel Xeon)."]}}